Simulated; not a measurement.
{"formula": "Ca2Au6Ge", "space_group": "P-3m1", "property": "band gap", "method": {"name": "HSE06, without phonons or spin–orbit coupling", "program": "dft", "known_error": "In our tests HSE06 closed several narrow gaps, of up to 0.3 eV, and an optical one of 0.75 eV. A zero can also be false where the real crystal has a lower symmetry."}, "structure": {"cell": {"a": 6.187, "c": 5.564}, "sites": [["Ca", "2d", "1/3", "2/3", 0.1738], ["Au", "6i", 0.1819, 0.8181, 0.6891], ["Ge", "1a", 0, 0, 0]], "relaxed_in": "r²SCAN", "starting_structure": "a calculated one from the Alexandria database"}, "values": {"band_gap_eV": 0.0, "band_gap_with_spin_orbit_eV": null}, "ground_state": {"method": "r²SCAN", "program": "dft", "energy_above_hull_meV_per_atom": 32, "band_gap_eV": 0.0, "band_gap_with_spin_orbit_eV": 0.0, "magnetic_order": "none"}, "notes_on_the_results": {"notes": ["HSE06 with spin–orbit coupling wasn't run, since so plain a metal would have no gap with it either."]}, "run_times": {"this_property": ["HSE06 single point with band energies (9 atoms, 5×5×5 k-mesh, bands at 8 k-points): 54 s on 16 vCPUs (AMD EPYC)."]}}